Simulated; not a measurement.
{"formula": "Er2Mo2C3", "space_group": "C2/m", "property": "Seebeck coefficient against doping and temperature", "of": {"carriers": "holes"}, "method": {"name": "Boltzmann equation at a constant relaxation time, on r²SCAN's bands with spin–orbit coupling", "program": "VASP 6.6.1 and BoltzTraP2 26.3.1", "known_error": "In our tests on six undoped semimetals at 300 K, it had the wrong sign in four, and missed the measured coefficients by 9 to 177 μV/K. In later tests with our DFT code on ScAs and WSi₂, whose bands overlap by over 1 eV, it had the right signs, and missed their small coefficients by up to 7 μV/K. Our only test on a doped crystal whose bands overlap by over 0.1 eV in r²SCAN was Cu₃SbSe₄, which is really a semiconductor, and there it missed measured coefficients by up to 340 μV/K."}, "notes": ["The bands are VASP's, with its own PAW files, since our DFT code can't give spin–orbit coupling with the PAW files that we made to hold 4f in the core. So their gap without the coupling can differ from the ground state's.", "Each mass is that of one parabolic band with as many holes and the same conductivity or Seebeck coefficient. Those are of the holes alone, and count the undoped crystal's own among them.", "The values without an axis are for grains of all orientations side by side. In so low a symmetry the axes are the conductivity's principal ones, which are found anew at each doping and temperature.", "While one sign of carrier conducts, the coefficient depends on how the relaxation time changes with energy, and not on its length. The second set of values has scattering in proportion to the density of states, which in doped crystals missed measurements by more, nearly always falling short, and sometimes had the wrong sign. Among undoped semimetals it had the measured sign in CoSi, NbP, NbAs, TaAs and ScAs, but on r²SCAN's bands not in Fe₂VAl.", "Doping only moves the Fermi level in the static crystal's bands, which is crude at 10²¹ per cm³. Phonon drag and polarons are left out, and whether the crystal can be so doped or so heated isn't calculated.", "The remaining notes are on the crystal's structure and ground state.", "Er is calculated as trivalent, with its 4f electrons held in the core, so their moment and levels are left out. Its PAW file is pslibrary's, regenerated with an added f projector that was set by agreement with VASP."], "caution": "Some of these results are doubtful; see the notes after them.", "structure": {"cell": {"a": 11.602, "b": 3.315, "c": 5.666, "beta": 111.92}, "sites": [["Er", "4i", 0.3894, 0, 0.1738], ["Mo", "4i", 0.1566, 0, 0.3265], ["C", "2a", 0, 0, 0], ["C", "4i", 0.2481, 0, 0.735]], "relaxed_in": "r²SCAN", "starting_structure": "a measured one from the Crystallography Open Database"}, "values": {"net_doping_per_cm3": [1e+18, 1e+19, 1e+20, 1e+21], "seebeck_coefficient_microvolt_per_K": {"300 K": [-10, -10, -10, -2], "600 K": [-15, -15, -14, -7], "900 K": [-15, -15, -15, -9]}, "seebeck_coefficient_with_scattering_by_density_of_states_microvolt_per_K": {"300 K": [4, 4, 3, -9], "600 K": [4, 4, 3, -7], "900 K": [5, 5, 4, -6]}, "seebeck_coefficient_by_axis_microvolt_per_K": {"best conducting": {"300 K": [-2, -2, -1, 6], "600 K": [-2, -2, -1, 5], "900 K": [-2, -2, -1, 3]}, "second": {"300 K": [-12, -12, -12, -7], "600 K": [-19, -19, -18, -12], "900 K": [-20, -20, -19, -13]}, "third": {"300 K": [-25, -25, -25, -16], "600 K": [-37, -37, -37, -29], "900 K": [-39, -39, -39, -32]}}, "conductivity_over_relaxation_time_1e18_per_ohm_m_s": {"300 K": [170, 170, 170, 160], "600 K": [180, 180, 180, 170], "900 K": [180, 180, 180, 180]}, "conductivity_over_relaxation_time_by_axis_1e18_per_ohm_m_s": {"best conducting": {"300 K": [240, 240, 240, 250], "600 K": [250, 250, 250, 250], "900 K": [260, 260, 260, 260]}, "second": {"300 K": [170, 170, 170, 150], "600 K": [170, 170, 170, 160], "900 K": [180, 180, 180, 170]}, "third": {"300 K": [110, 110, 110, 88], "600 K": [110, 110, 110, 96], "900 K": [120, 120, 110, 100]}}, "undoped_seebeck_coefficient_microvolt_per_K": {"300 K": -10, "600 K": -15, "900 K": -15}, "undoped_seebeck_coefficient_with_scattering_by_density_of_states_microvolt_per_K": {"300 K": 4, "600 K": 4, "900 K": 5}, "undoped_seebeck_coefficient_by_axis_microvolt_per_K": {"best conducting": {"300 K": -2, "600 K": -2, "900 K": -2}, "second": {"300 K": -12, "600 K": -19, "900 K": -20}, "third": {"300 K": -25, "600 K": -37, "900 K": -39}}, "undoped_conductivity_over_relaxation_time_1e18_per_ohm_m_s": {"300 K": 170, "600 K": 180, "900 K": 180}, "undoped_conductivity_over_relaxation_time_by_axis_1e18_per_ohm_m_s": {"best conducting": {"300 K": 240, "600 K": 250, "900 K": 260}, "second": {"300 K": 170, "600 K": 170, "900 K": 180}, "third": {"300 K": 110, "600 K": 110, "900 K": 120}}, "undoped_carriers_of_each_sign_per_cm3": {"300 K": 1.7e+21, "600 K": 1.8e+21, "900 K": 2e+21}, "fermi_level_below_the_valence_band_top_eV": {"300 K": [0.64, 0.64, 0.64, 0.71], "600 K": [0.64, 0.64, 0.65, 0.71], "900 K": [0.65, 0.65, 0.66, 0.71]}, "conductivity_mass_in_electron_masses": {"300 K": [0.69, 0.69, 0.7, 0.79], "600 K": [0.71, 0.71, 0.71, 0.79], "900 K": [0.74, 0.74, 0.75, 0.81]}, "seebeck_mass_in_electron_masses": {"300 K": [0.45, 0.45, 0.48, 0.97], "600 K": [0.69, 0.69, 0.72, 0.99], "900 K": [0.86, 0.86, 0.88, 1.1]}, "overlap_of_these_bands_eV": 1.16}, "ground_state": {"method": "r²SCAN", "program": "our DFT code", "energy_above_hull_meV_per_atom": 0, "magnetic_order_without_4f_moments": "none"}, "notes_on_the_results": {"notes": ["The undoped crystal's own electrons and holes change the coefficient by 10 μV/K or more up to 10²¹ per cm³ at 300 K, up to 10²¹ at 600 K and up to 10²¹ at 900 K, and the second set's often at heavier doping and lower temperature too. Those values, of which some even have their sign reversed, hang on the overlap, and on giving electrons and holes the same relaxation time. r²SCAN can close a real gap.", "The bands have an overlap of 1.16 eV, against an overlap of 1.16 eV without spin–orbit coupling. A narrow gap or an overlap can change much with the method, and these results with it. The 4f electrons of Er are held in the core. That leaves out their moments, which would scatter the carriers, and their levels, which may lie in the gap and trap them.", "Within 0.3 eV of their top, the valence bands have maxima at a point near k = (0.08, 0, 0.42) (2 valleys). Here k is in the reciprocal axes of the conventional cell. Valleys with a barrier of under 15 meV between them count as one.", "BoltzTraP2 interpolated the bands from 662 k-points that symmetry leaves distinct, and misses further points in and around the overlap by about 9 meV.", "If the real crystal has a gap, even HSE06 may leave it too narrow or closed, since the structure was relaxed without one, which can move the bonds that set it.", "The undoped values hang on the overlap, and the coefficient above all on the assumption that electrons and holes have the same relaxation time. At 300, 600 and 900 K the two sets disagree even in its sign, so the bands alone don't settle it.", "No doping that was calculated gives the coefficient the carriers' own sign, so they have no power factor.", "The remaining notes are on the crystal's structure and ground state.", "Learned potentials relaxed some other structures of this formula and put them higher, and DFT didn't calculate them, so one may still be lower."]}, "run_times": {"this_property": ["VASP, r²SCAN single point (7 atoms, 48 k-points, light settings): 53 s on 4 vCPUs (AMD EPYC).", "VASP, r²SCAN single point (7 atoms, 480 k-points): 91 s on 16 vCPUs (Intel Xeon).", "VASP, r²SCAN single point with band energies (7 atoms, 432 k-points, bands at 325 k-points): 4.3 min on 16 vCPUs (AMD EPYC).", "VASP, r²SCAN+SOC single point with band energies, 3 runs (7 atoms, 540 k-points): from 14 min (bands at 121 k-points) to 22 min (bands at 301 k-points) on 32 vCPUs (AMD EPYC), summing to 56 min.", "BoltzTraP2, band interpolation and Boltzmann transport (7 atoms, 14 bands, 662 irreducible k-points): 18 s on 4 vCPUs (AMD EPYC).", "BoltzTraP2, band interpolation and search for valleys (7 atoms, 14 bands, 662 irreducible k-points): 10 s on 4 vCPUs (AMD EPYC).", "Together these used 32 vCPU-hours."]}}